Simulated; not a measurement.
{"formula": "K3LiSi4", "space_group": "Pnma", "property": "phonon spectrum", "method": {"name": "harmonic phonons by finite displacements in r²SCAN", "program": "The DFT code for the forces and phonopy 4.13 for the interpolation, with our own scripts for the force constants and sums", "known_error": "In our tests of r²SCAN on insulators without moments, the highest optical frequency at Γ, without any longitudinal shift, was typically 1.3% from the measured one (91 crystals) and the entropy at 298 K 1.2% (62), with nine in ten within about 6 and 4%, but one soft polar mode was 30% too low."}, "notes": ["The force constants are from frozen waves at 8 distinct wavevectors, on a superlattice that is at least 15 Å across.", "The LO–TO splitting is from Born charges and ε∞ found by perturbation theory with r²SCAN.", "The optical frequencies at Γ are without the shift of the longitudinal modes.", "The sums over the modes are given whether or not the crystal survives to each temperature, and leave out anharmonicity and thermal expansion.", "An instability between the calculated wavevectors could be missed, as could a weak one to a uniform strain.", "The Debye temperature is that of a Debye spectrum with the same mean frequency, and can lie far from the usual one, which rests on the sound waves.", "The dispersion's lines are in the reciprocal axes of the conventional cell, and run from Γ up to the wave that doubles the primitive cell. A point with * is interpolated, which is least sure for the lowest branches, and can make a real mode imaginary. At ζ = 0 the longitudinal modes have their shift for that direction. Only the lowest and the highest modes are listed, and … stands for the rest.", "Wavevectors q are in the reciprocal axes of the conventional cell.", "The remaining notes are on the crystal's structure and ground state.", "The gap in r²SCAN is typically 20 to 30% too narrow, by our tests."], "structure": {"cell": {"a": 7.636, "b": 9.715, "c": 12.281}, "sites": [["K", "4c", 0.1529, 0.25, 0.4006], ["K", "8d", 0.1559, 0.054, 0.6933], ["Li", "4a", 0, 0, 0], ["Si", "4c", 0.0124, 0.25, 0.916], ["Si", "4c", 0.1387, 0.25, 0.0982], ["Si", "8d", 0.2162, 0.6285, 0.4507]], "relaxed_in": "r²SCAN", "starting_structure": "a calculated one from the Materials Project"}, "values": {"has_imaginary_modes": false, "highest_frequency_cm-1": 499, "optical_frequencies_at_gamma_cm-1": [28, 50, 55, 57, 58, 61, 63, 65, 68, 71, 78, 80, 81, 82, 83, 84, 86, 87, 88, 89, 92, 92, 94, 94, 98, 100, 100, 101, 102, 103, 103, 106, 108, 110, 113, 116, 116, 121, 124, 125, 127, 127, 129, 129, 134, 136, 136, 137, 138, 138, 140, 143, 150, 151, 155, 158, 160, 168, 171, 178, 180, 254, 256, 259, 260, 297, 297, 308, 308, 318, 320, 330, 332, 354, 354, 361, 361, 363, 363, 368, 368, 372, 374, 385, 385, 464, 464, 471, 472, 489, 490, 497, 497], "highest_longitudinal_frequency_at_gamma_cm-1": 498, "frequencies_at_zone_boundary_cm-1": {"q = (0, 0, 1/2)": [19, 19, 31, 31, 55, 55, 56, 56, 63, 63, 68, 68, 69, 69, 77, 77, 82, 82, 84, 84, 87, 87, 88, 88, 96, 96, 100, 100, 102, 102, 104, 104, 104, 104, 108, 108, 109, 109, 113, 113, 120, 120, 125, 125, 128, 128, 131, 131, 137, 137, 138, 138, 141, 141, 145, 145, 157, 157, 169, 169, 170, 170, 181, 181, 255, 255, 260, 260, 297, 297, 308, 308, 319, 319, 331, 331, 354, 354, 361, 361, 364, 364, 368, 368, 373, 373, 385, 385, 464, 464, 471, 471, 490, 490, 497, 497], "q = (1/2, 0, 0)": [28, 28, 47, 47, 49, 49, 68, 68, 70, 70, 73, 73, 77, 77, 79, 79, 83, 83, 87, 87, 91, 91, 92, 92, 93, 93, 96, 96, 98, 98, 99, 99, 104, 104, 105, 105, 112, 112, 118, 118, 121, 121, 123, 123, 128, 128, 128, 128, 134, 134, 143, 143, 144, 144, 148, 148, 153, 153, 156, 156, 169, 169, 179, 179, 255, 255, 259, 259, 297, 297, 309, 309, 321, 321, 330, 330, 354, 354, 361, 361, 363, 363, 367, 367, 374, 374, 385, 385, 464, 464, 472, 472, 490, 490, 498, 498], "q = (0, 1/2, 0)": [30, 30, 38, 38, 49, 49, 58, 58, 64, 64, 70, 70, 73, 73, 80, 80, 83, 83, 86, 86, 90, 90, 92, 92, 95, 95, 96, 96, 99, 99, 102, 102, 104, 104, 108, 108, 109, 109, 110, 110, 124, 124, 125, 125, 127, 127, 133, 133, 140, 140, 143, 143, 144, 144, 145, 145, 149, 149, 149, 149, 178, 178, 180, 180, 260, 260, 260, 260, 297, 297, 297, 297, 327, 327, 328, 328, 360, 360, 361, 361, 362, 362, 362, 362, 382, 382, 383, 383, 470, 470, 474, 474, 494, 494, 494, 494], "q = (1/2, 0, 1/2)": [30, 30, 49, 49, 58, 58, 59, 59, 67, 67, 69, 69, 73, 73, 76, 76, 87, 87, 87, 87, 93, 93, 93, 93, 97, 97, 97, 97, 97, 97, 102, 102, 104, 104, 106, 106, 106, 106, 114, 114, 119, 119, 124, 124, 126, 126, 126, 126, 138, 138, 143, 143, 143, 143, 149, 149, 153, 153, 157, 157, 169, 169, 179, 179, 255, 255, 259, 259, 297, 297, 309, 309, 321, 321, 330, 330, 354, 354, 361, 361, 363, 363, 367, 367, 374, 374, 385, 385, 464, 464, 472, 472, 490, 490, 498, 498], "q = (0, 1/2, 1/2)": [42, 42, 43, 43, 51, 51, 57, 57, 60, 60, 61, 61, 74, 74, 78, 78, 81, 81, 81, 81, 90, 90, 92, 92, 94, 94, 97, 97, 104, 104, 104, 104, 105, 105, 108, 108, 112, 112, 113, 113, 119, 119, 122, 122, 130, 130, 137, 137, 139, 139, 140, 140, 143, 143, 144, 144, 149, 149, 155, 155, 177, 177, 178, 178, 259, 259, 260, 260, 297, 297, 297, 297, 327, 327, 328, 328, 360, 360, 360, 360, 362, 362, 363, 363, 382, 382, 382, 382, 470, 470, 473, 473, 494, 494, 494, 494], "q = (1/2, 1/2, 1/2)": [49, 49, 49, 49, 64, 64, 64, 64, 65, 65, 65, 65, 73, 73, 73, 73, 77, 77, 77, 77, 92, 92, 92, 92, 93, 93, 93, 93, 102, 102, 102, 102, 109, 109, 109, 109, 115, 115, 115, 115, 120, 120, 120, 120, 129, 129, 129, 129, 139, 139, 139, 139, 147, 147, 147, 147, 152, 152, 152, 152, 176, 176, 176, 176, 259, 259, 259, 259, 298, 298, 298, 298, 327, 327, 327, 327, 361, 361, 361, 361, 362, 362, 362, 362, 381, 381, 381, 381, 471, 471, 471, 471, 494, 494, 494, 494], "q = (1/2, 1/2, 0)": [52, 52, 52, 52, 62, 62, 62, 62, 66, 66, 66, 66, 75, 75, 75, 75, 80, 80, 80, 80, 92, 92, 92, 92, 94, 94, 94, 94, 101, 101, 101, 101, 105, 105, 105, 105, 113, 113, 113, 113, 119, 119, 119, 119, 131, 131, 131, 131, 140, 140, 140, 140, 146, 146, 146, 146, 153, 153, 153, 153, 176, 176, 176, 176, 259, 259, 259, 259, 298, 298, 298, 298, 327, 327, 327, 327, 361, 361, 361, 361, 362, 362, 362, 362, 381, 381, 381, 381, 471, 471, 471, 471, 494, 494, 494, 494]}, "dispersion_cm-1": {"(ζ, 0, 0)": {"ζ = 0": [0, 0, 0, 28, 50, 55, 57, 58, 61, 63, 65, 68, 71, 78, 80, 81, 82, "…", 474, 489, 490, 497, 498], "ζ = 1/4*": [18, 24, 31, 49, 49, 51, 61, 62, 62, 67, 71, 71, 72, 76, 77, "…", 473, 489, 490, 497, 498], "ζ = 1/2": [28, 28, 47, 47, 49, 49, 68, 68, 70, 70, 73, 73, 77, 77, 79, 79, 83, 83, 87, 87, 91, 91, 92, 92, 93, 93, 96, 96, 98, 98, "…", 385, 385, 464, 464, 472, 472, 490, 490, 498, 498]}, "(0, ζ, 0)": {"ζ = 0": [0, 0, 0, 28, 50, 55, 57, 61, 63, 65, 65, 68, 78, 80, 81, 82, 82, "…", 480, 489, 490, 497, 497], "ζ = 1/4*": [14, 19, 35, 36, 50, 52, 56, 56, 59, 64, 67, 69, 79, 79, 80, "…", 478, 491, 491, 496, 496], "ζ = 1/2": [30, 30, 38, 38, 49, 49, 58, 58, 64, 64, 70, 70, 73, 73, 80, 80, 83, 83, 86, 86, 90, 90, 92, 92, 95, 95, 96, 96, 99, 99, "…", 383, 383, 470, 470, 474, 474, 494, 494, 494, 494]}, "(0, 0, ζ)": {"ζ = 0": [0, 0, 0, 28, 51, 55, 57, 58, 61, 63, 65, 68, 71, 78, 80, 82, 82, "…", 472, 489, 490, 497, 497], "ζ = 1/4*": [10, 16, 26, 29, 45, 55, 56, 61, 62, 65, 65, 65, 74, 75, 80, "…", 472, 489, 490, 497, 497], "ζ = 1/2": [19, 19, 31, 31, 55, 55, 56, 56, 63, 63, 68, 68, 69, 69, 77, 77, 82, 82, 84, 84, 87, 87, 87, 87, 96, 96, 100, 100, 102, 102, "…", 385, 385, 464, 464, 471, 471, 490, 490, 497, 497]}}, "density_of_states": {"bin_width_cm-1": 25, "percent_of_modes": [0, 4, 10, 16, 15, 13, 6, 3, 0, 0, 4, 3, 3, 3, 9, 4, 0, 0, 4, 4]}, "mean_frequency_cm-1": 193, "mean_frequency_by_element_cm-1": {"K": 96, "Li": 296, "Si": 241}, "debye_temperature_of_the_mean_frequency_K": 371, "widest_gap_cm-1": 79, "branch_groups": [{"branches": 64, "range_cm-1": [0, 187], "kinetic_energy_percent": {"K": 56, "Si": 37}}, {"branches": 4, "range_cm-1": [254, 262], "kinetic_energy_percent": {"Li": 51, "Si": 48}}, {"branches": 4, "range_cm-1": [296, 309], "kinetic_energy_percent": {"Si": 95}}, {"branches": 4, "range_cm-1": [318, 332], "kinetic_energy_percent": {"Si": 60, "Li": 39}}, {"branches": 12, "range_cm-1": [353, 385], "kinetic_energy_percent": {"Si": 96}}, {"branches": 4, "range_cm-1": [464, 480], "kinetic_energy_percent": {"Li": 68, "Si": 32}}, {"branches": 4, "range_cm-1": [489, 499], "kinetic_energy_percent": {"Si": 83, "Li": 17}}], "zero_point_energy_meV_per_atom": 36.0, "vibrational_free_energy_meV_per_atom": {"50 K": 35, "100 K": 31, "200 K": 10, "298 K": -20, "600 K": -155, "1000 K": -392}, "vibrational_entropy_J_per_K_mol_atoms": {"50 K": 4.7, "100 K": 12.9, "200 K": 25.3, "298 K": 33.9, "600 K": 50.5, "1000 K": 63.0}, "isochoric_heat_capacity_J_per_K_mol_atoms": {"50 K": 8.5, "100 K": 15.0, "200 K": 20.6, "298 K": 22.6, "600 K": 24.3, "1000 K": 24.7}, "isochoric_specific_heat_at_298_K_J_per_g_K": 0.765, "mean_on_site_force_constant_N_per_m": {"K": 24, "Li": 43, "Si": 128}, "rms_displacement_along_one_axis_at_298_K_Å": {"K": 0.182, "Li": 0.183, "Si": 0.146}, "rms_displacement_along_one_axis_at_0_K_Å": {"K": 0.072, "Li": 0.103, "Si": 0.063}, "rms_displacement_by_axis_at_298_K_Å": {"K": {"a": 0.171, "b": 0.207, "c": 0.165}, "Li": {"a": 0.162, "b": 0.173, "c": 0.21}, "Si": {"a": 0.137, "b": 0.157, "c": 0.145}}}, "ground_state": {"method": "r²SCAN", "program": "dft", "energy_above_hull_meV_per_atom": 4, "magnetic_order": "none"}, "notes_on_the_results": {"notes": ["The zone's boundary is listed only where a wave doubles the cell. The softest mode there has 52% of its kinetic energy on K and 45% on Si, and moves the atoms mostly along b."]}, "run_times": {"this_property": ["r²SCAN single point, 123 runs: from 12 s (32 atoms, 32 k-points) to 53 s (64 atoms, 16 k-points) on 16 vCPUs, summing to 71 min.", "r²SCAN DFPT permittivity and Born charges with their ground state (32 atoms, 24 k-points, further k-points of its own for the field's response): 77 s on 16 vCPUs (AMD EPYC).", "phonopy, phonon spectrum and thermal properties from given force constants (32 atoms): 7 s on 4 vCPUs (AMD EPYC).", "phonopy, phonon density of states from given force constants (32 atoms): 3 s on 4 vCPUs (AMD EPYC).", "phonopy, phonon dispersion from given force constants (32 atoms): 2 s on 4 vCPUs (AMD EPYC).", "Together these used 19 vCPU-hours."]}}